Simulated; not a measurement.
{"formula": "Y2FeAl3", "space_group": "R-3m", "property": "magnetic moments under pressure", "method": {"name": "r²SCAN, from cells of slightly less and more volume with the shape and atoms relaxed, at 0 K", "program": "dft", "known_error": "In our tests of r²SCAN on three strongly magnetic metals, the net moment's fall with pressure was within 12% of the measured one in two of them, but three times too small in YFe₂, and in 29 crystals whose d ln m/d ln V was 1 or more, another meta-GGA found no magnetic order in half, and typically differed by a factor of two in the rest."}, "notes": ["The remaining notes are on the crystal's structure and ground state.", "r²SCAN puts the magnetic metals Cr, Fe and Co too low in energy beside many of their compounds, so one that has been made can seem unstable, most of all where that element is among its competing phases.", "r²SCAN can give a metal moments that are too large, or that the real one lacks, and can choose the wrong order."], "caution": "Some of these results are doubtful; see the notes after them.", "structure": {"cell": {"a": 5.544, "c": 13.146}, "sites": [["Y", "6c", 0, 0, 0.3741], ["Fe", "3a", 0, 0, 0], ["Al", "9d", 0.5, 0, 0.5]], "relaxed_in": "r²SCAN", "starting_structure": "a calculated one from the Materials Project"}, "values": {"log_moment_slope_with_log_volume": 0.73, "hydrostatic_bulk_modulus_GPa": 82.8}, "ground_state": {"method": "r²SCAN", "program": "dft", "energy_above_hull_meV_per_atom": 25, "magnetic_order": "ferromagnetic"}, "notes_on_the_results": {"notes": ["With 2% less and more volume (steps of 0.02 in ln V), and the shape and atoms relaxed, in the same magnetic order, the pressure changes by +1.72 and −1.59 GPa, which is a bulk modulus of 82.8 GPa. Each 1% of volume changes a by 0.34% and c by 0.33%.", "The integral of the spin density's size, which is 0.62 μB per atom, changes by −1.46% when squeezed and by +1.47% when stretched, so d ln m/d ln V is 0.73. The net moment changes by −0.088 and +0.090 μB per formula unit.", "Its elastic constants didn't settle whether the structure is mechanically stable, and these results are for it with its symmetry kept.", "The remaining notes are on the crystal's structure and ground state.", "Another structure of this formula, one from Alexandria in space group P6_3/mmc, lies 12 meV per atom below the crystal."]}, "run_times": {"this_property": ["r²SCAN relaxation in a fixed cell, 5 runs (6 atoms, 9×9×9 k-mesh, spin-polarised): from 23 s to 59 s (both of those: 3 steps) on 16 vCPUs (Intel Xeon), summing to 3.1 min."]}}